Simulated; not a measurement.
{"material": "amorphous Si₅₅Mg₃₅Zr₁₀ oxide", "family": "silicate glasses and oxynitrides", "design": {"base": "Si", "second": "Zr", "second_percent": 10, "third": "Mg", "third_percent": 35, "fourth": null, "fourth_percent": 0, "nitrogen": 0}, "nominal_atomic_percent": {"Mg": 13.21, "O": 62.26, "Si": 20.75, "Zr": 3.77}, "method": "One cell of this glass, which learned potentials quenched from the melt and DFT then relaxed. One cell's values scatter about the glass's. Springs kept the hot anions from pairing. So fast a quench leaves more disorder than a real glass has, and the composition may really crystallise or unmix. VASP then calculated the cells in r²SCAN+rVV10 at one k-point, without spin. A cell counts as relaxed if no force is over 0.15 eV/Å. A learned potential proposes how the ions follow a strain or a field, and directions in which it slides are pinned. That can leave one cell's modulus a fifth too high. The moduli are Voigt's averages, an upper bound. Neighbours are counted within 1.32 times the cation's usual distance to its three nearest anions, and their means are over the cations. The mean bond length averages each kind of bond's median. The formation energy is from the elements' crystals and molecules, whose runs had their own cutoff and k-meshes, with no correction. The electrons' responses are plain r²SCAN's. The spectrum is of independent electrons on a finer mesh, with the empty bands raised by HSE06's shift. Tauc's line is fitted where α is 30,000 to 200,000 per cm, and no gap is given where it ends well below the cells' lowest transitions. The index is at 633 nm, from ε∞ in a finite field, with that spectrum's dispersion.", "check_against_measurements": {"summary": "Against measurements on dense films and bulk glasses of oxides and oxynitrides, this method's mean error, and its root-mean-square error in a change, were: density 1% low and 5% (45 cases); Young's modulus 18% low and 21% (29 cases); index 1% high and 3% (34 cases); dielectric constant κ 3% low and 37% (76 cases); Tauc gap 13% low and 23% (31 cases, and 1 with no value). Over amorphous materials of all sorts, they were 1% high and 2% for 50 bond lengths, and 1% high and 13% for 53 coordination numbers. No formation energy or thermal conductivity was compared.", "properties": {"density": {"bar": "met", "least_change_taken_as_resolved": "12%"}, "Young's modulus": {"bar": "missed, with an error in a change of 21% (23% among films), against a bar of 11% and 64% for predicting no change", "least_change_taken_as_resolved": "26%"}, "refractive index": {"bar": "missed, with an error in a change of 4.1% among films, against a bar of 3.5% and 19% for predicting no change", "least_change_taken_as_resolved": "7%"}, "dielectric constant κ": {"bar": "missed, with an error in a change of 37% (45% among films), against a bar of 15% and 90% for predicting no change", "least_change_taken_as_resolved": "57%"}, "Tauc gap": {"bar": "missed, with an error in a change of 23%, against a bar of 9% and 39% for predicting no change", "least_change_taken_as_resolved": "26%"}, "mean bond length": {"bar": "missed, with an error in a change of 2.7% among films, against a bar of 2% and 22% for predicting no change", "least_change_taken_as_resolved": "4%"}, "mean coordination number": {"bar": "missed, with an error in a change of 13% (15% among films), against a bar of 10% and 69% for predicting no change", "least_change_taken_as_resolved": "17%"}}}, "atoms_in_the_cell": {"Mg": 13, "O": 63, "Si": 21, "Zr": 4}, "density_g_per_cm3": 2.907, "youngs_modulus_gpa": 86.169, "mean_coordination": 4.5, "mean_bond_length_angstrom": 1.847, "formation_energy_ev_per_atom": -3.045, "static_dielectric_constant": 7.581, "refractive_index": 1.622, "tauc_gap_ev": 5.805, "bulk_modulus_gpa": 63.403, "shear_modulus_gpa": 33.832, "electronic_dielectric_constant": 2.588, "hse06_gap_between_levels_at_gamma_ev": 5.54, "failures": [], "structure_from_the_learned_potential": {"cubic_cell_side_angstrom": 10.947, "positions_angstrom": {"Mg": [[9.786, 5.758, 3.439], [4.677, 0.29, 8.533], [2.276, 10.299, 0.154], [3.543, 0.367, 3.019], [7.776, 8.86, 2.2], [0.74, 10.177, 3.151], [9.172, 1.587, 1.842], [6.154, 1.033, 2.553], [7.411, 8.867, 9.918], [1.283, 1.856, 1.24], [8.573, 6.529, 8.671], [4.585, 8.552, 2.266], [6.301, 6.619, 0.577]], "O": [[6.339, 4.76, 0.934], [4.913, 10.851, 1.495], [8.944, 7.294, 2.347], [8.736, 10.187, 5.461], [8.504, 7.516, 6.777], [3.858, 3.889, 0.045], [2.001, 0.138, 1.959], [0.553, 8.711, 6.503], [9.255, 1.497, 3.943], [2.895, 3.691, 4.397], [7.566, 10.633, 3.072], [10.566, 4.389, 9.717], [5.416, 4.446, 3.976], [6.089, 2.626, 10.33], [4.389, 6.753, 4.63], [10.027, 8.039, 8.867], [8.379, 3.481, 10.642], [9.133, 0.743, 10.764], [5.215, 4.703, 8.873], [3.922, 2.265, 8.982], [6.975, 1.234, 5.059], [10.684, 2.807, 5.874], [10.52, 2.746, 1.013], [3.606, 8.775, 6.173], [9.675, 5.159, 1.251], [5.978, 8.704, 0.585], [7.324, 2.304, 1.727], [8.182, 6.787, 10.702], [6.529, 7.08, 8.862], [1.376, 2.782, 8.211], [9.501, 5.292, 7.311], [2.213, 5.889, 0.322], [1.217, 8.514, 3.986], [10.243, 10.802, 1.931], [2.904, 0.071, 5.004], [2.07, 6.696, 5.849], [4.725, 9.718, 3.839], [8.658, 9.254, 0.468], [9.044, 2.267, 8.163], [4.899, 2.59, 5.814], [10.754, 7.312, 0.343], [6.335, 10.776, 10.046], [1.897, 1.258, 10.404], [4.614, 1.97, 3.294], [8.182, 10.16, 8.497], [2.146, 3.624, 1.863], [0.361, 0.317, 4.868], [2.648, 0.428, 7.952], [4.242, 6.877, 10.005], [1.752, 7.938, 9.676], [10.446, 6.799, 5.176], [3.822, 5.552, 2.275], [3.966, 10.114, 10.048], [0.659, 5.086, 3.546], [8.406, 5.45, 4.805], [6.311, 1.467, 7.772], [0.218, 9.784, 10.59], [3.084, 8.379, 0.972], [5.866, 7.012, 2.571], [0.746, 2.406, 3.469], [10.755, 10.901, 7.555], [5.122, 10.836, 6.355], [4.32, 6.552, 7.309]], "Si": [[4.77, 3.423, 9.757], [9.902, 3.939, 0.146], [7.009, 3.395, 0.576], [4.994, 5.892, 3.373], [4.15, 10.033, 5.292], [9.105, 6.214, 5.986], [3.612, 7.129, 5.987], [2.313, 1.726, 8.933], [10.731, 1.813, 4.652], [0.871, 7.647, 5.262], [3.041, 4.762, 1.113], [4.448, 3.177, 4.348], [8.179, 0.313, 4.441], [0.18, 8.215, 10.016], [2.831, 7.304, 10.749], [5.112, 6.339, 8.702], [5.88, 1.376, 6.236], [9.813, 10.359, 0.445], [5.237, 10.128, 0.094], [9.343, 6.738, 0.888], [1.572, 3.84, 3.439]], "Zr": [[1.392, 10.567, 6.521], [9.461, 9.379, 7.182], [7.864, 1.125, 9.193], [10.474, 3.504, 7.807]]}}, "structure_relaxed_by_dft": {"cubic_cell_side_angstrom": 10.918, "positions_angstrom": {"Mg": [[9.74, 5.727, 3.428], [4.672, 0.268, 8.499], [2.26, 10.282, 0.155], [3.524, 0.372, 3.008], [7.723, 8.815, 2.211], [0.734, 10.138, 3.142], [9.148, 1.573, 1.843], [6.124, 1.03, 2.522], [7.383, 8.856, 9.879], [1.297, 1.854, 1.245], [8.539, 6.516, 8.646], [4.558, 8.521, 2.261], [6.282, 6.608, 0.559]], "O": [[6.322, 4.757, 0.947], [4.879, 10.831, 1.474], [8.929, 7.279, 2.356], [8.715, 10.159, 5.433], [8.46, 7.507, 6.755], [3.858, 3.869, 0.049], [1.987, 0.134, 1.956], [0.542, 8.672, 6.489], [9.233, 1.497, 3.927], [2.891, 3.7, 4.402], [7.534, 10.614, 3.047], [10.553, 4.392, 9.7], [5.416, 4.436, 3.963], [6.089, 2.613, 10.313], [4.384, 6.748, 4.607], [9.986, 8.013, 8.842], [8.366, 3.474, 10.618], [9.094, 0.743, 10.765], [5.227, 4.689, 8.851], [3.926, 2.251, 8.955], [6.962, 1.247, 5.048], [10.657, 2.8, 5.857], [10.503, 2.73, 1.022], [3.586, 8.758, 6.151], [9.653, 5.139, 1.267], [5.943, 8.674, 0.573], [7.314, 2.303, 1.739], [8.163, 6.753, 10.678], [6.512, 7.084, 8.846], [1.393, 2.79, 8.184], [9.453, 5.277, 7.291], [2.197, 5.861, 0.312], [1.222, 8.48, 3.973], [10.205, 10.75, 1.948], [2.906, 0.084, 4.983], [2.063, 6.663, 5.837], [4.729, 9.695, 3.822], [8.617, 9.214, 0.471], [9.035, 2.263, 8.152], [4.871, 2.589, 5.811], [10.733, 7.289, 0.346], [6.295, 10.743, 9.996], [1.892, 1.258, 10.378], [4.6, 1.969, 3.283], [8.182, 10.158, 8.492], [2.157, 3.621, 1.872], [0.361, 0.3, 4.856], [2.649, 0.418, 7.928], [4.231, 6.851, 9.983], [1.744, 7.909, 9.629], [10.403, 6.768, 5.161], [3.842, 5.57, 2.249], [3.927, 10.068, 10.003], [0.647, 5.076, 3.548], [8.34, 5.442, 4.78], [6.303, 1.482, 7.762], [0.206, 9.758, 10.561], [3.059, 8.357, 0.97], [5.892, 7.014, 2.568], [0.76, 2.393, 3.462], [10.743, 10.879, 7.532], [5.122, 10.811, 6.343], [4.316, 6.534, 7.286]], "Si": [[4.77, 3.408, 9.73], [9.891, 3.927, 0.155], [6.999, 3.393, 0.589], [5.015, 5.888, 3.361], [4.152, 10.013, 5.274], [9.052, 6.198, 5.965], [3.603, 7.111, 5.967], [2.319, 1.719, 8.904], [10.709, 1.798, 4.638], [0.86, 7.609, 5.247], [3.048, 4.754, 1.11], [4.44, 3.176, 4.342], [8.15, 0.316, 4.419], [0.174, 8.19, 9.984], [2.814, 7.28, 10.715], [5.103, 6.322, 8.679], [5.869, 1.389, 6.226], [9.772, 10.32, 0.457], [5.2, 10.092, 0.078], [9.322, 6.719, 0.896], [1.571, 3.834, 3.441]], "Zr": [[1.409, 10.522, 6.496], [9.434, 9.364, 7.165], [7.835, 1.156, 9.192], [10.462, 3.505, 7.786]]}}, "run_times": ["melt and quench on the learned potential PET-MAD-S 1.6 (with VASP's single points, to correct its pressure), 6 runs (98 to 103 atoms): 3,268 to 10,056 s each on 4 vCPUs (AMD EPYC, Intel Xeon).", "r²SCAN+rVV10 relaxation in VASP, 6 runs (98 to 103 atoms): 189 to 374 s each on 16 vCPUs (AMD EPYC).", "r²SCAN response to a field in VASP, 4 runs (98 to 101 atoms): 616 to 1,595 s each on 16 vCPUs (AMD EPYC, Intel Xeon).", "r²SCAN response to a field in VASP (again, by damped steps, as the Born charges had missed their sum rule) (101 atoms): 1,040 s on 16 vCPUs (Intel Xeon).", "r²SCAN+rVV10 force constants in VASP, 4 runs (98 to 101 atoms): 400 to 516 s each on 16 vCPUs (AMD EPYC, Intel Xeon).", "r²SCAN+rVV10 elastic constants in VASP, 6 runs (98 to 103 atoms): 715 to 997 s each on 16 vCPUs (AMD EPYC).", "HSE06 levels in VASP, 4 runs (98 to 101 atoms): 125 to 268 s each on 16 vCPUs (AMD EPYC, Intel Xeon).", "r²SCAN optical spectrum in VASP, 4 runs (98 to 101 atoms): 584 to 699 s each on 16 vCPUs (AMD EPYC)."]}